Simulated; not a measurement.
{"formula": "YHO", "space_group": "F-43m", "property": "spin–orbit splittings at the band edges", "method": {"name": "r²SCAN with spin–orbit coupling", "program": "dft", "known_error": "In our tests on 11 semiconductors with no atom heavier than tellurium, r²SCAN's split-off energies were typically 5% under the measured ones (in Carrier and Wei, arXiv:cond-mat/0403409), while its gaps are usually too narrow, and its spin splittings have had only one test against measurement (Sakano et al., arXiv:1205.3005)."}, "notes": ["The bands, and so the gap, were made self-consistent with spin–orbit coupling, with no atom moved.", "Coordinates of k are in the reciprocal axes of the conventional cell.", "The remaining notes are on the crystal's structure and ground state.", "The gap in r²SCAN is typically 20 to 30% too narrow, by our tests."], "structure": {"cell": {"a": 5.277}, "sites": [["Y", "4a", 0, 0, 0], ["O", "4c", 0.25, 0.25, 0.25], ["H", "4d", 0.75, 0.75, 0.75]], "relaxed_in": "r²SCAN", "starting_structure": "a calculated one from the Open Quantum Materials Database"}, "values": {"r²SCAN_gap_without_the_coupling_eV": 4.16, "r²SCAN_gap_with_the_coupling_eV": 4.16, "valence_top_at": "near k = (0.37, 0.37, 0.37)", "conduction_bottom_at": "near k = (0.53, 0, 0)", "valence_spin_splitting_meV": 0, "conduction_spin_splitting_meV": 0}, "measured": ["Measured on YHO (fcc): optical gap 3.6 eV (film, direct allowed transitions, approximate value)."], "ground_state": {"method": "r²SCAN", "program": "dft", "energy_above_hull_meV_per_atom": 0, "magnetic_order": "none"}, "notes_on_the_results": {"notes": ["Without the coupling, neither edge is a threefold level that lies clear of the other bands, so no split-off energy is given.", "Spins at the valence edge: the band's two branches lie within 1 meV of each other. The edge is a valley away from the k-points at which time reversal makes them meet, so it has no linear coefficient.", "Spins at the conduction edge: the band's two branches lie within 1 meV of each other. The edge is a valley away from the k-points at which time reversal makes them meet, so it has no linear coefficient."]}, "run_times": {"this_property": ["r²SCAN+SOC single point with band energies (3 atoms, 6×6×6 k-mesh, with a search for the band edges over many further k-points): 4 s on 4 vCPUs (AMD EPYC)."]}}